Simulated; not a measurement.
{"formula": "BaCaSn3", "space_group": "Cmce", "property": "Bader charges", "method": {"name": "r²SCAN, with Bader's analysis of the density", "program": "our DFT code", "known_error": "In our tests on over 100 crystals, our DFT code's and VASP's mean charges of an element differed by 0.01 e in the median, and by about 0.3 e at most, in perchlorates, where our DFT code's match a calculation with all the electrons."}, "notes": ["Sites are numbered by element in the order of the structure's list, and are given only where an element's atoms differ by 0.05 e or more.", "A Bader charge is not an oxidation state: in a salt it's usually smaller, and in an alloy it also counts how the atoms share the space.", "Our own script averages the atoms' charges, and gives any maximum of the density on a bond between two like atoms of a non-metal or metalloid to those atoms.", "Electrons between the atoms, as in an electride, count as an atom's unless the density has a maximum there.", "The values leave out spin–orbit coupling."], "caution": "The crystal's structure or ground state is in some doubt; see the notes after the results.", "structure": {"cell": {"a": 16.049, "b": 9.536, "c": 17.355}, "sites": [["Ba", "8d", 0.2181, 0, 0], ["Ba", "8f", 0, 0.1775, 0.4143], ["Ca", "16g", 0.1342, 0.0093, 0.2288], ["Sn", "8f", 0, 0.0675, 0.0857], ["Sn", "8f", 0, 0.2204, 0.7181], ["Sn", "16g", 0.1186, 0.1876, 0.5929], ["Sn", "16g", 0.2246, 0.236, 0.3353]], "relaxed_in": "r²SCAN", "starting_structure": "a measured one from the Crystallography Open Database"}, "values": {"mean_charges_e": {"Ba": 1.27, "Ca": 1.35, "Sn": -0.87}, "charges_of_unlike_sites_e": {"Sn1": -0.77, "Sn2": -0.92, "Sn3": -0.61, "Sn4": -1.16}, "mean_basin_volumes_Å3": {"Ba": 30.9, "Ca": 15.7, "Sn": 39.8}}, "ground_state": {"method": "r²SCAN", "program": "our DFT code", "energy_above_hull_meV_per_atom": 12, "magnetic_order": "none"}, "notes_on_the_results": {"notes": ["The remaining notes are on the crystal's structure and ground state.", "The ground state's bands, in r²SCAN, touch or overlap only slightly, and that functional can close a real gap."]}, "run_times": {"this_property": ["Our DFT code, r²SCAN single point with Bader charges (40 atoms, 81 k-points): 73 s on 16 vCPUs (AMD EPYC)."]}}